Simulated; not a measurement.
{"material": "amorphous SiO₂/largely crystalline HfO₂ with an oxide layer of 75% Sc and 25% Ga", "family": "dipole layers between amorphous silica and largely crystalline hafnia", "design": {"dopant": "Ga", "codopant": "Sc", "share": 75}, "added_cations_1e14_per_cm2": {"Ga": 1.81, "Sc": 5.44}, "method": "Learned potentials made this structure. NEP89 quenched the two films, and PET-MAD relaxed them, and then, with every mass set to 25 u, melted the middle of the stack at 5000 K, held it at 3200 K for 4.5 ps, cooled it to 1400 K in 9 ps and then to 100 K, and relaxed it. r²SCAN at 500 eV (PAW, Γ point, dipole correction) then relaxed it for up to 12 steps, towards 0.12 eV/Å. Atoms tagged 0 stayed where the potentials put them, and those tagged 2 moved as one body. The undoped stacks' and crystalline oxides' values were calculated beforehand in the DFT code, with the same PAW files. A threshold shift is the vacuum step of a blank, which is the same stack with a layer of HfO₂, less this stack's.", "check_against_measurements": "This method missed its check: for six elements, differences between mean shifts were 0.32 V off, where 0.25 was allowed and predicting no change gives 0.44. That supports a large change's direction, and not its size. The other quantities are unchecked. No measured shift was compared for Ga. Measured with Sc alone, in other stacks: −0.05 V for a whole film of its oxide, with fixed charge taken out (Adachi et al., ECS Transactions 11(4), 157, 2007).", "limits": "There is no silicon channel, gate metal or fixed charge, and the layer was put at the interface by hand. The potentials have no explicit long-range electrostatics. PET-MAD's energies favour large dipoles more than r²SCAN's do, so it probably exaggerates differences between layers. The slab's free faces can set its gap. The melt's height is fixed by an assumed volume for each oxide, which the added thickness mostly repeats.", "note": "This is one small glass. Its step scatters from glass to glass by 0.6 to 1.2 V, depending on the layer, so only the mean of many is a prediction. A state's shares are as the DFT code divides it among the atoms, and another division would give other shares.", "zero_of_the_shifts": "The blank only adds HfO₂ to HfO₂, which should shift nothing, yet its vacuum step lies 0.26 ± 0.05 V from that of the stack with no layer, for an unknown cause. So the zero of these shifts is unsure by about that much, and those from the blank were mostly more negative than the measured ones. This layer's mean shift is negative from the blank and positive from the stack with no layer, so the calculation doesn't show which way it moves a threshold.", "threshold_shift_of_all_cells_V": {"mean": -0.206, "standard_error": 0.065, "cells": 125, "mean_from_the_stack_with_no_layer": 0.062}, "r2SCAN": {"vacuum_step_hafnia_less_silica_eV": -1.722, "slab_gap_eV": 3.923, "highest_filled_state_shares": {"O": 0.91, "Si": 0.0, "Hf": 0.01, "Sc": 0.08, "Ga": 0.0}, "lowest_empty_state_shares": {"O": 0.39, "Si": 0.0, "Hf": 0.61, "Sc": 0.0, "Ga": 0.0}, "threshold_shift_V": 0.129, "largest_force_left_eV_per_angstrom": 0.179, "dopants": {"Ga": {"effective_coordination_number": 4.05, "oxygen_bond_angstrom": 1.876, "share_of_its_oxygens_on_Si": 0.14, "share_of_its_oxygens_on_Hf": 0.29}, "Sc": {"effective_coordination_number": 4.58, "oxygen_bond_angstrom": 2.059, "share_of_its_oxygens_on_Si": 0.15, "share_of_its_oxygens_on_Hf": 0.6}}, "Si_O_Si_bridges": 47, "oxygens_on_one_Si": 3, "O_O_bonds": 0}, "structure_from_the_learned_potentials": {"cell_angstrom": [10.5, 10.5, 29.0], "elements": "O O O Si O Si O Si O O O Si Si O Si O Si O O Si O O O Si Si O O O Si Si O Si O Si O Si O Si O Si O O Si O Si O O O O Si O O O O O O O O O O Si O Si O Si O O O O O Si O O O O O Hf O Hf Hf Hf Hf O O O O Hf O O Hf O O Hf O O Hf O O Hf O O O Hf O O O O Hf O Hf Hf O O O Hf O Hf O Hf O Hf O O Hf O O O O O O O O O O Hf Hf O Hf O Hf O O Hf O O O Sc Sc O Sc Ga O Sc O O Ga O O O O Sc Sc O O", "tags": "00010110010111000001011011011100011010101001101101001010110000110101000111112111221121212222221222112111212122122211121211122221211211212212211211111111111111111111", "positions_angstrom": [[5.747, 2.725, 7.81], [1.735, 3.892, 5.841], [0.318, 4.396, 7.988], [6.246, 3.05, 9.361], [6.294, 5.914, 7.67], [4.67, 3.872, 12.026], [1.125, 3.808, 10.236], [0.259, 4.372, 6.36], [9.318, 0.576, 5.579], [8.065, 5.481, 12.376], [5.131, 6.697, 5.574], [9.795, 9.733, 10.912], [0.505, 5.066, 9.448], [0.724, 2.159, 12.3], [8.843, 1.992, 6.24], [10.344, 5.91, 5.957], [7.461, 5.685, 8.772], [9.013, 8.357, 6.219], [1.593, 8.544, 7.943], [6.771, 9.132, 11.185], [6.5, 4.325, 5.619], [5.672, 9.066, 9.994], [10.054, 10.178, 12.476], [5.953, 2.95, 6.221], [1.589, 8.015, 9.472], [6.55, 7.83, 12.171], [3.918, 0.04, 8.806], [9.733, 5.557, 10.371], [9.692, 5.757, 12.008], [4.273, 8.967, 9.17], [9.634, 3.344, 5.75], [9.035, 6.769, 6.421], [1.346, 0.962, 8.612], [1.37, 3.582, 11.824], [4.485, 4.052, 13.734], [6.416, 5.857, 6.04], [0.426, 8.75, 10.321], [2.049, 9.017, 6.461], [6.952, 1.801, 10.193], [10.226, 0.905, 8.643], [7.066, 6.482, 10.103], [4.352, 7.884, 7.913], [3.193, 3.701, 6.569], [1.44, 6.402, 9.407], [6.769, 6.259, 11.678], [0.735, 9.336, 5.603], [3.049, 8.404, 10.094], [5.46, 5.393, 11.984], [9.304, 1.963, 7.809], [7.049, 1.607, 11.811], [8.743, 6.346, 7.994], [9.842, 10.011, 7.916], [2.99, 3.667, 11.908], [4.4, 3.028, 5.656], [8.307, 9.124, 10.677], [3.531, 5.275, 7.05], [5.038, 3.548, 10.334], [4.626, 0.591, 14.207], [7.236, 1.981, 5.904], [2.794, 10.474, 6.568], [9.833, 9.723, 6.316], [7.792, 6.409, 5.466], [10.03, 1.278, 12.996], [8.513, 1.806, 12.535], [3.943, 6.858, 6.676], [9.807, 0.7, 10.178], [7.516, 4.09, 9.089], [0.596, 8.44, 15.091], [2.828, 7.73, 5.863], [3.059, 2.506, 7.691], [2.815, 0.906, 7.921], [6.605, 0.007, 12.12], [0.331, 10.39, 17.724], [7.724, 2.57, 17.909], [2.69, 0.118, 16.593], [0.579, 7.847, 17.883], [0.531, 5.516, 23.104], [5.809, 0.177, 16.431], [9.306, 3.966, 18.201], [0.524, 1.367, 19.39], [2.282, 8.181, 21.999], [7.53, 5.517, 23.104], [2.433, 5.771, 15.913], [9.384, 0.166, 19.76], [7.531, 6.769, 21.52], [2.125, 0.138, 19.576], [9.28, 8.18, 22.002], [5.806, 2.346, 19.746], [7.528, 4.045, 21.716], [5.777, 2.93, 22.006], [0.529, 9.296, 21.716], [9.278, 4.369, 23.531], [7.531, 0.265, 23.11], [7.528, 1.519, 21.528], [6.08, 2.734, 12.506], [0.53, 0.264, 23.11], [5.784, 9.618, 23.531], [2.28, 4.367, 23.533], [2.412, 4.227, 17.245], [2.167, 2.63, 19.914], [7.533, 9.298, 21.713], [5.825, 7.86, 19.672], [7.476, 6.468, 19.331], [9.219, 6.486, 15.364], [5.775, 1.561, 23.482], [2.389, 5.351, 19.195], [2.278, 6.809, 23.471], [0.689, 6.452, 19.389], [5.78, 6.812, 23.474], [4.029, 5.517, 23.102], [5.892, 3.731, 17.969], [4.026, 4.044, 21.714], [9.278, 9.616, 23.534], [9.281, 1.559, 23.482], [2.323, 9.322, 18.082], [9.224, 7.931, 19.842], [5.73, 9.115, 17.678], [2.277, 1.557, 23.484], [9.24, 9.198, 18.34], [5.777, 4.371, 23.528], [3.807, 1.454, 19.469], [5.787, 5.27, 19.578], [2.315, 7.865, 19.856], [2.278, 2.927, 22.009], [0.53, 6.768, 21.518], [4.03, 6.77, 21.518], [2.282, 9.615, 23.529], [9.946, 7.253, 12.528], [9.282, 6.81, 23.476], [9.324, 2.722, 19.881], [9.353, 5.424, 19.609], [0.53, 1.517, 21.527], [3.858, 7.8, 17.694], [0.33, 2.541, 17.705], [9.278, 2.929, 22.008], [4.093, 6.509, 19.338], [4.027, 1.518, 21.526], [5.783, 8.181, 21.999], [2.354, 2.74, 15.904], [4.032, 0.264, 23.109], [4.034, 9.297, 21.715], [7.589, 5.055, 17.791], [7.678, 1.343, 19.456], [0.53, 4.044, 21.716], [0.431, 5.136, 17.576], [5.743, 3.08, 16.055], [0.579, 6.752, 16.034], [6.014, 9.847, 14.602], [4.388, 5.218, 17.49], [6.22, 3.999, 14.382], [7.501, 7.142, 15.694], [7.378, 10.126, 18.479], [4.23, 1.503, 15.833], [4.36, 10.183, 18.699], [7.642, 7.767, 17.59], [9.609, 8.139, 14.097], [6.243, 5.836, 15.256], [7.93, 8.72, 14.664], [0.373, 4.73, 12.556], [10.258, 1.275, 14.583], [4.383, 6.487, 15.928], [0.997, 1.244, 16.116], [5.529, 8.208, 15.794], [3.972, 2.738, 17.952]]}, "structure_after_r2SCAN": {"cell_angstrom": [10.5, 10.5, 29.0], "elements": "O O O Si O Si O Si O O O Si Si O Si O Si O O Si O O O Si Si O O O Si Si O Si O Si O Si O Si O Si O O Si O Si O O O O Si O O O O O O O O O O Si O Si O Si O O O O O Si O O O O O Hf O Hf Hf Hf Hf O O O O Hf O O Hf O O Hf O O Hf O O Hf O O O Hf O O O O Hf O Hf Hf O O O Hf O Hf O Hf O Hf O O Hf O O O O O O O O O O Hf Hf O Hf O Hf O O Hf O O O Sc Sc O Sc Ga O Sc O O Ga O O O O Sc Sc O O", "tags": "00010110010111000001011011011100011010101001101101001010110000110101000111112111221121212222221222112111212122122211121211122221211211212212211211111111111111111111", "positions_angstrom": [[5.747, 2.725, 7.81], [1.735, 3.892, 5.841], [0.318, 4.396, 7.988], [6.258, 3.045, 9.338], [6.294, 5.914, 7.67], [4.744, 3.826, 12.027], [1.32, 3.808, 10.228], [0.259, 4.372, 6.36], [9.318, 0.576, 5.579], [8.097, 5.4, 12.313], [5.131, 6.697, 5.574], [9.795, 9.679, 10.838], [0.584, 5.012, 9.443], [0.726, 2.101, 12.227], [8.843, 1.992, 6.24], [10.344, 5.91, 5.957], [7.461, 5.685, 8.772], [9.013, 8.357, 6.219], [1.593, 8.544, 7.943], [6.856, 9.027, 11.047], [6.5, 4.325, 5.619], [5.705, 9.014, 9.927], [9.982, 10.142, 12.392], [5.953, 2.95, 6.221], [1.624, 8.0, 9.464], [6.602, 7.8, 12.16], [3.918, 0.04, 8.806], [9.751, 5.356, 10.321], [9.729, 5.637, 11.931], [4.276, 8.965, 9.153], [9.634, 3.344, 5.75], [9.035, 6.769, 6.421], [1.346, 0.962, 8.612], [1.448, 3.518, 11.821], [4.819, 4.031, 13.759], [6.416, 5.857, 6.04], [0.499, 8.781, 10.3], [2.049, 9.017, 6.461], [7.009, 1.778, 10.094], [10.226, 0.905, 8.643], [7.094, 6.491, 10.103], [4.352, 7.884, 7.913], [3.193, 3.701, 6.569], [1.441, 6.393, 9.421], [6.8, 6.199, 11.664], [0.735, 9.336, 5.603], [3.082, 8.378, 10.09], [5.452, 5.386, 11.895], [9.304, 1.963, 7.809], [7.095, 1.496, 11.686], [8.743, 6.346, 7.994], [9.842, 10.011, 7.916], [3.065, 3.606, 12.059], [4.4, 3.028, 5.656], [8.373, 8.961, 10.511], [3.531, 5.275, 7.05], [5.055, 3.518, 10.325], [4.824, -0.208, 13.843], [7.236, 1.981, 5.904], [2.794, 10.474, 6.568], [9.833, 9.723, 6.316], [7.792, 6.409, 5.466], [10.026, 1.217, 12.926], [8.478, 1.848, 12.558], [3.943, 6.858, 6.676], [9.755, 0.678, 10.158], [7.516, 4.09, 9.089], [0.996, 7.91, 14.88], [2.828, 7.73, 5.863], [3.059, 2.506, 7.691], [2.815, 0.906, 7.921], [6.809, -0.099, 11.95], [0.545, 9.66, 17.306], [8.023, 1.74, 17.5], [2.955, -0.609, 16.271], [0.876, 7.082, 17.494], [0.817, 4.619, 22.685], [5.987, -0.664, 16.078], [9.606, 3.15, 17.814], [0.813, 0.523, 18.988], [2.568, 7.284, 21.58], [7.816, 4.62, 22.685], [2.683, 4.99, 15.506], [9.653, -0.692, 19.376], [7.817, 5.872, 21.101], [2.391, -0.724, 19.174], [9.566, 7.283, 21.583], [6.089, 1.496, 19.334], [7.814, 3.148, 21.297], [6.063, 2.032, 21.587], [0.815, 8.398, 21.297], [9.564, 3.472, 23.112], [7.817, -0.632, 22.691], [7.814, 0.621, 21.109], [5.994, 2.501, 12.376], [0.816, -0.633, 22.691], [6.071, 8.72, 23.112], [2.566, 3.47, 23.114], [2.658, 3.434, 16.81], [2.46, 1.757, 19.52], [7.819, 8.401, 21.294], [6.099, 6.994, 19.261], [7.759, 5.613, 18.938], [9.578, 5.973, 14.932], [6.061, 0.664, 23.063], [2.647, 4.507, 18.739], [2.564, 5.912, 23.052], [0.952, 5.636, 18.959], [6.066, 5.915, 23.055], [4.315, 4.62, 22.683], [6.155, 2.907, 17.597], [4.312, 3.146, 21.295], [9.564, 8.719, 23.115], [9.568, 0.662, 23.063], [2.618, 8.498, 17.661], [9.532, 7.062, 19.42], [5.979, 8.253, 17.28], [2.563, 0.66, 23.066], [9.513, 8.395, 17.949], [6.063, 3.474, 23.109], [4.087, 0.598, 19.051], [6.036, 4.419, 19.148], [2.598, 6.993, 19.45], [2.564, 2.029, 21.59], [0.816, 5.871, 21.1], [4.316, 5.872, 21.1], [2.568, 8.718, 23.11], [10.021, 7.163, 12.294], [9.568, 5.913, 23.057], [9.614, 1.854, 19.459], [9.656, 4.551, 19.241], [0.816, 0.62, 21.108], [4.116, 7.011, 17.291], [0.765, 1.824, 17.357], [9.564, 2.032, 21.589], [4.349, 5.678, 18.875], [4.313, 0.621, 21.108], [6.069, 7.284, 21.581], [2.654, 1.96, 15.452], [4.318, -0.633, 22.69], [4.32, 8.4, 21.296], [7.891, 4.209, 17.441], [7.956, 0.499, 19.029], [0.816, 3.147, 21.298], [0.652, 4.408, 17.116], [6.042, 2.252, 15.662], [0.936, 6.055, 15.632], [6.226, 9.062, 14.247], [4.664, 4.385, 17.021], [6.652, 3.317, 14.196], [7.84, 6.49, 15.368], [7.641, 9.3, 18.06], [4.468, 0.69, 15.485], [4.639, 9.318, 18.336], [7.935, 6.94, 17.253], [9.925, 7.757, 14.011], [6.799, 5.022, 15.084], [8.254, 8.243, 14.62], [0.426, 4.65, 12.533], [10.288, 1.108, 14.495], [4.727, 5.487, 15.287], [1.251, 0.531, 15.767], [5.817, 7.332, 15.357], [4.251, 1.909, 17.547]]}, "run_times": ["melt and quench of 2 cells with the learned potential PET-MAD, 64 runs (164 atoms): 4,152 to 5,146 s each on 4 vCPUs (AMD EPYC).", "r²SCAN relaxation, 127 runs (164 atoms): 97 to 1,127 s each on 16 vCPUs (AMD EPYC, Intel Xeon).", "HSE06 single point, 4 runs (164 atoms): 407 to 981 s each on 16 vCPUs (AMD EPYC, Intel Xeon)."]}